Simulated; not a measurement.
{"formula": "Fe7Ni2", "space_group": "P-3m1", "property": "relaxed structure and formation energy", "method": {"name": "r²SCAN", "program": "dft", "known_error": "On magnetic metals in our tests, it missed measured formation enthalpies by 0.08 eV per atom and volumes by 2% on average. Its competing phases and elements may have used one too. Put on one zero, their energies agreed within 0.13 meV per atom in nine of ten, but about one magnetic run in fifty ended in another state."}, "notes": ["A learned potential took the relaxation's first steps, and DFT finished it. No distortion of lower symmetry was looked for, except any that an order of spins or orbitals brings, so the crystal may be unstable against one.", "The hull is built from a list of measured and predicted phases of these elements, in the same method. Most of those were relaxed by a learned potential and then loosely by DFT, which in a few left the potential's cell as it was.", "In our tests the cohesive energies of 22 transition metals missed by 0.4 eV per atom on average, and a compound carries its elements' errors in proportion.", "The states at the Fermi level are averaged over about 0.1 eV.", "A label such as Fe1 counts that element's sites, in the structure's order.", "The formation energy is relative to ferromagnetic bcc Fe and ferromagnetic fcc Ni.", "Our list of phases has no other structure of this formula, so none was compared.", "r²SCAN puts the magnetic metals Cr, Fe and Co too low in energy beside many of their compounds, so one that has been made can seem unstable, most of all where that element is among its competing phases. In our tests, the formation energies of CoSb, Co₂P, Zr₂Co, HfCo₂, FeGe, FeSi and Cr₃Si lay about 0.1 to 0.2 eV per atom above measured ones, but those of Pt's alloys with Cr or Fe (CrPt₃, FePt, FePt₃ and Fe₃Pt) lay about as far below.", "r²SCAN can give a metal moments that are too large, or that the real one lacks, and can choose the wrong order."], "structure": {"cell": {"a": 4.035, "c": 7.409}, "sites": [["Fe", "1a", 0, 0, 0], ["Fe", "2c", 0, 0, 0.3336], ["Fe", "2d", "1/3", "2/3", 0.1104], ["Fe", "2d", "1/3", "2/3", 0.4446], ["Ni", "2d", "1/3", "2/3", 0.7794]], "relaxed_in": "r²SCAN", "before_relaxation": {"source": "a calculated one from the Open Quantum Materials Database", "space_group": "P-3m1", "cell": {"a": 4.022, "c": 7.356}, "sites": [["Fe", "1a", 0, 0, 0], ["Fe", "2c", 0, 0, 0.3343], ["Fe", "2d", "1/3", "2/3", 0.1108], ["Fe", "2d", "1/3", "2/3", 0.4435], ["Ni", "2d", "1/3", "2/3", 0.7782]]}}, "values": {"formation_energy_eV_per_atom": -0.038, "energy_above_hull_meV_per_atom": 24, "cohesive_energy_eV_per_atom": 4.7, "band_gap_eV": 0.0, "states_at_fermi_level_per_eV_per_atom": 0.58, "unenhanced_sommerfeld_coefficient_mJ_per_K2_per_mol_of_atoms": 1.36, "density_g_per_cm3": 8.08, "volume_Å3_per_atom": 11.61, "magnetic_order": "ferromagnetic", "kind_of_order_is_decided_in_this_method": true, "net_moment_μB_per_formula_unit": 21.37, "dimensions_of_bonding": 3, "is_polar": false, "nearest_neighbours_Å": {"Fe–Ni": 2.45, "Fe–Fe": 2.47}, "neighbours": {"Fe1": "8 Fe at 2.47 Å and 6 Ni at 2.85 Å", "Fe2": "11 Fe (5 at 2.47, 3 at 2.85 and 3 at 2.86 Å) and 3 Ni at 2.48 Å", "Fe3": "4 Ni (1 at 2.45 and 3 at 2.47 Å) and 10 Fe (4 at 2.47 to 2.48 and 6 at 2.85 to 2.86 Å)", "Fe4": "10 Fe (6 at 2.47, 1 at 2.48 and 3 at 2.85 Å) and 4 Ni (1 at 2.48 and 3 at 2.86 Å)", "Ni": "14 Fe (8 at 2.45 to 2.48 and 6 at 2.85 to 2.86 Å)"}, "lowest_mixture_of_other_formulas": [{"formula": "Fe8Ni", "space_group": "I4/mmm", "share_of_atoms": 0.714, "formation_energy_eV_per_atom": -0.044, "structure_is_from": "Alexandria"}, {"formula": "FeNi", "space_group": "P4/mmm", "share_of_atoms": 0.286, "formation_energy_eV_per_atom": -0.105, "structure_is_from": "the Materials Project"}], "energy_above_that_mixture_meV_per_atom": 24}, "notes_on_the_results": {"notes": ["The relaxed crystal is itself among the listed phases, one from OQMD."]}, "run_times": {"relaxation_and_ground_state": ["The learned potential PET-OMat, first guess at the structure, which DFT may not use (9 atoms): 11 s on 4 vCPUs (AMD EPYC).", "r²SCAN single point, 19 runs: from 8 s (9 atoms, 108 k-points, spin-polarised) to 74 s (18 atoms, 288 k-points, spin-polarised, light settings) on 4 vCPUs, summing to 8.5 min.", "r²SCAN single point, 8 runs (spin-polarised): from 9 s (18 atoms, 288 k-points, light settings) to 38 s (9 atoms, 1,029 k-points) on 16 vCPUs, summing to 3.1 min.", "r²SCAN single point, 4 runs (spin-polarised, light settings): from 3 s (18 atoms, 288 k-points) to 4 s (36 atoms, 144 k-points) on one H100 GPU, summing to 13 s.", "r²SCAN relaxation, 2 runs (spin-polarised, 6 steps): 29 s (18 atoms, 225 k-points) and 39 s (9 atoms, 405 k-points) on 4 vCPUs (Intel Xeon).", "r²SCAN relaxation (9 atoms, 1,029 k-points, spin-polarised, 5 steps): 36 s on 16 vCPUs (Intel Xeon).", "r²SCAN relaxation (18 atoms, 200 k-points, spin-polarised, 9 steps): 5 s on one H100 GPU.", "r²SCAN single point, 10 runs (spin-polarised, light settings): from 43 s to 96 s (both of those: 9 atoms, 576 k-points) on 4 vCPUs, summing to 9.4 min.", "r²SCAN single point, 4 runs (18 atoms, 288 k-points, spin-polarised, light settings): 20 s to 2.3 min each on 16 vCPUs, summing to 4.5 min.", "r²SCAN single point with band energies (9 atoms, 1,029 k-points, bands at 257 k-points, spin-polarised): 1.7 min on 4 vCPUs (Intel Xeon Platinum 8375C).", "Together these used 3.6 vCPU-hours and 19 s of an H100."]}}